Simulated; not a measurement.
{"fragment": "CH2OH", "formula": "CH3O", "face": "β-Mo₂N(001)", "about": "Part of a network of reactions for the thermal atomic layer deposition of Mo2N on itself. The slab was cut from the crystal at rev-vdW-DF2's lattice (a = 4.244, c = 7.987 Å), and is 10.3 Å thick, with its lowest 67% of atoms held and Mo and N outermost. In rev-vdW-DF2 it had the lowest surface energy of 12 endings with the film's own formula, of 8 low-index faces that aren't polar, each in its smallest cell. In rev-vdW-DF2's tests of this slab with Cl, CO and an adatom, a finer k-mesh than the energies' moved an energy of adsorption by up to 0.03 eV (1.3%), a wider cell (where the site was the same) by 0.01 eV (0.4%), and more held layers by 0.01 eV (0.6%), where the percentages are of those energies' mean size. In rev-vdW-DF2 3.5% of the bulk crystal's phonon modes are imaginary, down to 125i cm⁻¹, so it may distort, though this slab didn't. By that functional's static energies this ending would take up more N wherever the film is stable, so a lone fragment here binds to a face that would probably be partly covered. Vibrations are taken on a rigid slab, so by the reduced mass the stretch of a bond to one of its N, other than H's, can be a quarter or more too low. The film is taken to be this form of the crystal, though it may grow in another, or be amorphous.", "method": "Plane-wave PAW DFT. rev-vdW-DF2 made the structures and vibrations, from starts that learned potentials proposed, and r²SCAN+rVV10, optB88-vdW and RPBE are single points on those structures. optB88-vdW is close kin to rev-vdW-DF2, so their agreement shows little, and RPBE has no dispersion, so it binds large fragments too weakly. A star marks what is adsorbed. Each fragment is alone in its cell on a clean face, where a film that grows is crowded and rough. Energies are electronic, with no zero-point energy unless they say so. The slab is Mo72N36, with its lowest 72 atoms held, in a cell of 1.08 nm² by 25 Å, with a dipole correction. Its k-mesh is 2×2 shifted for structures and 3×3 shifted for energies, which are extrapolated from a Gaussian smearing of 0.2 eV. Each energy had a search for lower electronic states. rev-vdW-DF2's also tested for a magnet, and the other methods have spin only where it found one. Free molecules and solids were relaxed in rev-vdW-DF2 too, in cells and meshes of their own, and each method has one cutoff for them and the slab. Atoms count as bonded within 1.22 times the sum of their covalent radii plus 0.1 Å, and hollows of different stacking aren't told apart. Wavenumbers are with the slab held still, so by the reduced mass the stretch of a bond to one of its atoms is too low, by up to about half where that atom is much the lighter.", "search": "The learned potential PET-MAD relaxed 40 starts, which were made by docking it at random sites. It then tried 16 changes to the lowest. Another learned potential relaxed 96 more starts. DFT relaxed 5 of the proposed structures.", "known_errors": ["Against 9 binding energies of H, O and small molecules on Ru, Rh and Ir, derived from measurements, the mean absolute error was 0.33 eV (29% of the mean size) in rev-vdW-DF2, 0.49 (43%) in r²SCAN+rVV10, 0.33 (29%) in optB88-vdW and 0.29 (25%) in RPBE. In rev-vdW-DF2, all of them were too strong. RPBE's error is mostly that of NH₃ and two alkanes, which it binds too weakly or not at all. In rev-vdW-DF2, 7 differences between them of over 0.2 eV (0.61 on average) were 25% off, and 100% had the right sign. So rev-vdW-DF2 missed our pass mark (0.2 eV and 25%, with differences under 50% off and 85% right in sign). Trends between faces are barely tested. No measured case had a halogen, a precursor or a large ligand, or was on Mo or a compound.", "A random 75 early fragments were searched again, about three times as hard and from another seed. In rev-vdW-DF2 that found a state over 0.1 eV lower (3% of a mean formation energy) in 6 of them, by at most 0.8 eV. The larger ones among them had had about 50 to 65 starts on PET-MAD, where later ones have 112."], "formation_energy_eV": {"reaction": "CH4(g) + H2O(g) → CH2OH* + 1.5 H2(g)", "rev-vdW-DF2": 0.48, "r²SCAN+rVV10": 0.46, "optB88-vdW": 0.42, "RPBE": 1.34, "range": "0.92 eV, 136% of their mean size (0.06 eV without RPBE)", "signs": "agree"}, "in_rev-vdW-DF2": {"bonded": "C to 1 Mo; O to 1 Mo", "bonds_to_the_slab_Å": {"C1–Mo(s)": [2.22], "O4–Mo(s)": [2.22]}, "own_bonds_Å": {"C1–H2": 1.1, "C1–H3": 1.1, "C1–O4": 1.5, "O4–H5": 0.97}, "bader_charge_e": -0.44, "bader_charges_e": {"C1": 0.08, "H2": -0.0, "H3": -0.01, "O4": -1.07, "H5": 0.56}, "work_function_eV": {"clean": 4.15, "with_it": 3.75}, "d_band_centre_of_the_bonded_atoms_when_clean_eV": -0.3, "largest_move_of_a_slab_atom_Å": 0.12, "wavenumbers_cm-1": "117 153 201 333 390 475 581 781 1071 1151 1216 1394 2917 2978 3625", "poses_and_their_eV_above_it_on_the_structures_mesh": [["C to 1 Mo; O to 1 Mo", 0.0], ["C to 1 Mo; O to 1 Mo", 0.02], ["C to 2 Mo; H to 1 Mo; O to 1 Mo", 0.28]], "structure_Å": "C1 0.00 0.00 1.82; H2 -0.89 0.38 2.34; H3 0.90 0.25 2.40; O4 -0.13 -1.50 1.83; H5 0.39 -1.87 2.57; Mo(s) 0.21 0.64 -0.30; Mo(s) 0.21 -2.24 -0.23"}, "doubts": ["Some of these results are doubtful; see the notes after them."], "notes_on_the_results": {"doubts": ["It had the program's warning on its electronic state: density in vacuum."]}, "run_times": ["a search for a fragment's poses with the learned potential PET-MAD (113 atoms): 406 s on 16 vCPUs (AMD EPYC).", "relaxations with a learned potential, and not DFT (113 atoms): 18 s on one shared H100.", "rev-vdW-DF2 relaxation of a slab, 6 runs (108 to 113 atoms): 56 to 211 s each on 16 vCPUs (AMD EPYC, Intel Xeon).", "rev-vdW-DF2 single point on a slab, with a search for lower electronic states, 3 runs (108 to 113 atoms): 35 to 546 s each on 16 vCPUs (AMD EPYC, Intel Xeon).", "r²SCAN+rVV10 single point on a slab, with a search for lower electronic states, 2 runs (108 to 113 atoms): 327 to 332 s each on 16 vCPUs (Intel Xeon).", "optB88-vdW single point on a slab, with a search for lower electronic states, 2 runs (108 to 113 atoms): 247 to 270 s each on 16 vCPUs (Intel Xeon).", "RPBE single point on a slab, with a search for lower electronic states, 2 runs (108 to 113 atoms): 180 to 209 s each on 16 vCPUs (Intel Xeon).", "rev-vdW-DF2 force constants of an adsorbate by finite differences in the DFT code (113 atoms): 510 s on 16 vCPUs (AMD EPYC)."]}